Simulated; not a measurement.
{"formula": "Rb2CaCrCl6", "space_group": "I4/mmm", "property": "effective masses", "method": {"name": "r²SCAN+U+rVV10 without spin–orbit coupling or phonons, as the bare bands' conductivity masses, averaged over each edge's carriers at 300 K", "program": "The DFT code and BoltzTraP2 26.3.1", "known_error": "We have no test on magnets, whose masses depend strongly on the functional and the U."}, "notes": ["A carrier's mass is the harmonic mean over directions.", "The distance to the next band is the least at one k-point, among the states within 0.1 eV of the edge.", "The moments are held in their order, which a real crystal may have lost at 300 K. Another order, even of nearly the same energy, can halve or double a heavy mass.", "Values are capped at 50 mₑ. A heavier mass is only rough, and the interpolation's noise can make it far too light.", "These masses can depend strongly on the U, and with the same U two codes differed by a quarter in one of our tests. Real carriers in such a crystal may hop as small polarons, which are left out.", "The remaining notes are on the crystal's structure and ground state.", "In our tests on five chlorides and bromides, the gap in r²SCAN with a U was up to 1.5 eV too narrow.", "r²SCAN+U+rVV10 can choose the wrong magnetic order, or give one to a crystal that really has none.", "With a U, an order of the d orbitals can distort a crystal far more than it really does."], "caution": "Some of these results are doubtful; see the notes after them.", "structure": {"cell": {"a": 7.171, "c": 10.703}, "sites": [["Rb", "4d", 0, 0.5, 0.25], ["Ca", "2a", 0, 0, 0], ["Cr", "2b", 0, 0, 0.5], ["Cl", "4e", 0, 0, 0.2476], ["Cl", "8h", 0.2635, 0.2635, 0]], "relaxed_in": "r²SCAN+U+rVV10 (U = 1 eV on Cr)", "starting_structure": "a calculated one from the Alexandria database"}, "values": {"electron_mass_mₑ": 2.2, "electron_masses_by_direction_mₑ": {"in the ab plane": 1.5, "along c": "over 50"}, "electron_density_of_states_mass_mₑ": 4.8, "effective_density_of_conduction_states_at_300_K_per_cm3": 2.6e+20, "distance_to_the_next_conduction_band_of_its_spin_eV": 2.02, "hole_mass_mₑ": 2.7, "hole_masses_by_direction_mₑ": {"in the ab plane": 17, "along c": 1.0}, "hole_density_of_states_mass_mₑ": 5.6, "effective_density_of_valence_states_at_300_K_per_cm3": 3.4e+20, "distance_to_the_next_valence_band_of_its_spin_eV": 1.06}, "ground_state": {"method": "r²SCAN+U+rVV10", "program": "dft", "energy_above_hull_meV_per_atom": 21, "magnetic_order": "antiferromagnetic"}, "notes_on_the_results": {"notes": ["Electrons: 1.48 mₑ in the ab plane and 4400 along c, with a harmonic mean of 2.22. Their density-of-states mass, with all bands and valleys, is 4.77 mₑ. At the edge's own wavevector, the next band of its spin lies 2.06 eV higher. Among the states within 0.1 eV of the edge, that vertical distance falls to about 2.02 eV.", "The gap of these bands, 1.36 eV, is well under HSE06's, 3.06, but HSE06 can overstate the gaps of such compounds, so either may be the nearer.", "The magnetic cell is twice as large as the crystal's primitive cell. That folds the bands, so the next band can be the same one, brought from another wavevector.", "The remaining notes are on the crystal's structure and ground state.", "The crystal's relaxation began in space group Fm-3m with 10 atoms in the primitive cell, and didn't keep that symmetry.", "The spins lie 7.2 Å or more apart and hardly couple, so they would be paramagnetic at all but the lowest temperatures."]}, "run_times": {"this_property": ["r²SCAN+U+rVV10 single point with band energies, 6 runs (20 atoms, 72 k-points, spin-polarised): from 12 s (bands at 26 k-points) to 2.3 min (bands at 320 k-points) on 16 vCPUs, summing to 7.2 min.", "BoltzTraP2, band interpolation and Boltzmann transport (20 atoms, 4 bands, 411 irreducible k-points): 3 s on 4 vCPUs (AMD EPYC).", "Together these used 1.9 vCPU-hours."]}}